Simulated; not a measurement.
{"molecule": "As(vinyl)2", "what": "The cross section and rate for the ionisation of divinylarsenic by electrons, with its polarisability, in the gas", "formula": "C4H6As", "ligands": {"vinyl": "vinyl"}, "about": "Each species is calculated as one molecule in vacuum, in its lowest form found. Molecules are chosen to fill series, and some have never been made.", "series": ["The ions of M(vinyl)2, in the gas", "The ions of AsX2, in the gas", "The ions of AsH₂₋ₙ(vinyl)ₙ, in the gas", "The ions of As(vinyl)ₙ, in the gas"], "method": {"structure": "The lowest form found of the neutral, a doublet, from starts that the learned potential OrbMol-v2 proposed. It was relaxed in ωB97X-D3(BJ), in PySCF.", "cross_section": "The binary-encounter-Bethe (BEB) model of Kim and Rudd (Phys. Rev. A 50, 3954), a formula with no fitted constant, on the binding and kinetic energies of Hartree–Fock orbitals from PySCF 2.15.1. Those are in def2-TZVP. The level with the largest share (97%) of the orbital that ωB97X-D3(BJ)'s ion lacks is moved to ωB97M-V's vertical ionisation energy, as is any that lies above that, and the others keep Hartree–Fock's energies, which are often too deep. The rates depend strongly on those levels, so they're rougher than the peak. It's the total over all the ions that a collision gives, but leaves out excitation followed by autoionisation. Orbitals of like energies are listed together. Atoms beyond Ne have that basis uncontracted, and SBKJC core potentials, after Huo and Kim (Chem. Phys. Lett. 319, 576). Ionisation from those cores is left out.", "on_G₀W₀'s_levels": "The same sum, on ωB97X-D3(BJ)'s orbitals in that basis, with their binding energies from PySCF's G₀W₀ (density-fitted, by analytic continuation), and with no level moved. Each estimates a band of the photoelectron spectrum, without spin–orbit coupling, though beyond about 20 eV a real band often breaks up into satellites. Levels that DFT puts deeper than 40 eV only keep DFT's energies, and are marked so. A level's make-up is Löwdin's, in the free atoms' orbitals. Each spin has levels of its own, which only roughly stand for the ion's multiplets.", "dipole_and_polarisability": "ωB97M-V without its VV10 term, in PySCF, with all electrons in x2c-TZVPPall and diffuse functions. The polarisability is the electronic part alone, from the dipole in small static fields."}, "checks_against_measurements": ["On 13 measured peak cross sections of main-group molecules (etchants, CO2 and halides of Si, Ga, Ge and Sn), BEB on Hartree–Fock's levels is off by a mean of 1.54 Å² (20.6%), and it misses the limits that were set beforehand (20% in values, 50% in their differences, and 85% of those with the right sign). Its mean signed error is -9.8%, and its largest is 3.71 Å². Its differences between related molecules are 38% off, and 10 of the 11 that are clearly not zero have the right sign. On those 13, BEB on G₀W₀'s levels is off by 22.7%, and misses the limits too. On 7 more (alcohols, oxides of nitrogen and C2H2), which are too few to judge, the two are off by 12.5% and 20.6%, or 16.1% and 19.5% with a rough value for SiMe4.", "The rates, and the cross sections away from the peak, aren't checked.", "On 240 measured photoelectron bands up to 20 eV, of 50 small closed-shell molecules with no metal (matched in order), G₀W₀ is off by a mean of 0.24 eV (1.6%) and at most 1.0 eV, which passes the limit of 3% that was set beforehand. On 58 measured first bands of closed shells, many with heavy atoms, G₀W₀ is off by a mean of 0.15 eV (1.3%) and at most 0.5 eV, which passes the limit of 3% that was set beforehand. Radicals' aren't checked.", "On 16 measured polarisabilities (of hydrides, halides, three metallocenes and OsO4), ωB97M-V is off by a mean of 0.31 Å³ (3.6%), which passes the limit of 6% that was set beforehand, as do its trends. It had no case like this one, so this counts as unchecked."], "vertical_ionisation_energy_eV": {"ωB97M-V": 7.4, "PBE0-D3(BJ)": 7.44, "r²SCAN-D4": 7.51, "B2GP-PLYP-D3(BJ)": 7.29, "CCSD(T)": 7.46}, "Hartree–Fock_orbitals_[binding_eV,kinetic_eV,electrons]": [[8.3, 20.1, 1, "moved to the ionisation energy"], [10.1, 20.2, 1], [10.3, 21.0, 1], [10.5, 27.3, 1], [11.1, 27.3, 1], [11.4, 24.2, 1], [12.0, 21.5, 1], [12.3, 30.0, 2], [15.0, 26.6, 1], [15.2, 34.7, 2], [15.3, 27.5, 1], [16.9, 31.9, 2], [17.4, 25.6, 2], [19.3, 22.5, 1], [19.8, 25.0, 1], [20.9, 34.7, 2], [22.7, 28.3, 1], [23.7, 24.0, 1], [28.4, 39.8, 3], [28.8, 37.3, 1], [305.7, 435.9, 8]], "BEB_cross_section_Å²": {"8 eV": 0.107, "10 eV": 0.47, "12 eV": 1.25, "15 eV": 2.97, "20 eV": 5.83, "30 eV": 9.93, "50 eV": 13.0, "70 eV": 13.5, "100 eV": 12.8, "200 eV": 9.85, "500 eV": 5.64, "1000 eV": 3.39}, "its_peak": {"eV": 67, "Å²": 13.5}, "BEB_rate_coefficient_for_Maxwellian_electrons_m³_per_s": {"kT = 2 eV": {"value": 7.3e-16, "with_the_methods'_highest_and_lowest_ionisation_energies": [6.9e-16, 7.6e-16]}, "kT = 3 eV": {"value": 4.4e-15, "with_the_methods'_highest_and_lowest_ionisation_energies": [4.3e-15, 4.5e-15]}, "kT = 5 eV": {"value": 2.3e-14, "with_the_methods'_highest_and_lowest_ionisation_energies": [2.3e-14, 2.4e-14]}, "kT = 10 eV": {"value": 1e-13, "with_the_methods'_highest_and_lowest_ionisation_energies": [1e-13, 1.1e-13]}}, "on_G₀W₀'s_levels": {"G₀W₀_levels_[binding_eV,kinetic_eV,electrons,make-up]": [[7.6, 21.0, 1, "66% As 4p, 34% C 2p"], [9.8, 21.4, 1, "52% As 4p"], [10.0, 22.0, 1, "51% As 4p, 21% C 2p"], [10.1, 28.0, 1, "98% C 2p"], [10.6, 28.3, 1, "98% C 2p"], [10.9, 24.5, 1, "87% C 2p"], [11.4, 22.3, 1, "75% C 2p, 22% As 4p"], [11.5, 30.5, 2, "54% C 2p, 22% As 4p"], [13.9, 35.7, 2, "64% C 2p, 29% H 1s"], [14.2, 27.6, 2, "50% C 2p, 34% H 1s"], [15.5, 32.5, 2, "68% C 2p, 24% H 1s"], [16.0, 25.8, 2, "67% C 2p, 24% H 1s"], [17.8, 25.0, 2, "46% C 2p, 23% H 1s"], [18.8, 35.8, 2, "34% C 2s, 32% H 1s"], [20.4, 26.4, 2, "33% C 2p, 26% As 4s"], [24.3, 41.5, 2, "65% C 2s"], [24.6, 36.7, 2, "62% C 2s"], [279.8, 435.4, 8, "99% C 1s", "DFT's"]], "BEB_cross_section_Å²": {"8 eV": 0.0725, "10 eV": 0.431, "12 eV": 1.43, "15 eV": 3.37, "20 eV": 6.66, "30 eV": 11.2, "50 eV": 14.5, "70 eV": 14.9, "100 eV": 14.1, "200 eV": 10.7, "500 eV": 6.12, "1000 eV": 3.66}, "its_peak": {"eV": 65, "Å²": 14.9}, "BEB_rate_coefficient_for_Maxwellian_electrons_m³_per_s": {"kT = 2 eV": 7.7e-16, "kT = 3 eV": 4.8e-15, "kT = 5 eV": 2.6e-14, "kT = 10 eV": 1.2e-13}, "agreement": "Its first level, at 7.56 eV, is 2% above ωB97M-V's vertical ionisation energy. Its peak is 10% above that on Hartree–Fock's levels, and its rate at kT = 3 eV is 10% above theirs."}, "in_ωB97M-V": {"dipole_moment_D": 0.81, "mean_polarisability_Å³": 13.3}, "atoms_in_ωB97X-D3(BJ)_Å": "As 0.000 0.000 0.000; C 2.299 -1.631 -0.407; C 1.800 -0.573 0.243; H 3.325 -1.956 -0.268; H 1.694 -2.208 -1.101; H 2.437 -0.018 0.928; C -1.054 2.244 1.400; C 0.025 1.480 1.200; H -1.039 3.087 2.085; H -1.990 2.053 0.883; H 0.945 1.702 1.736", "run_times": ["ωB97X-D3(BJ) relaxations of a neutral species, with its vibrations, and its single points in four functionals and with spin–orbit coupling, and its ions at that structure, its Hartree–Fock orbitals and its dipole in small fields, in PySCF (11 atoms): 1,034 s on 4 vCPUs (AMD EPYC).", "ωB97X-D3(BJ) single points of a neutral and its cation, with the neutral's Hartree–Fock orbitals and G0W0 levels, in PySCF (11 atoms): 74 s on 4 vCPUs (AMD EPYC)."]}